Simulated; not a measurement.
{"formula": "MnAl6", "space_group": "Cmcm", "property": "a calculation that gave no result", "of": {"calculation": "the phonons' Boltzmann equation", "settings": {"functional": "r2SCAN", "temperature": 300, "grain": 100}}, "method": {"name": "the phonons' Boltzmann equation, for the crystal as relaxed in r²SCAN", "program": "dft"}, "notes": ["The remaining notes are on the crystal's structure and ground state.", "r²SCAN can give a metal moments that are too large, or that the real one lacks, and can choose the wrong order."], "structure": {"cell": {"a": 7.502, "b": 6.427, "c": 8.815}, "sites": [["Mn", "4c", 0, 0.0382, 0.25], ["Al", "8e", 0.1748, 0, 0], ["Al", "8f", 0, 0.3581, 0.1001], ["Al", "8g", 0.1835, 0.7111, 0.25]], "relaxed_in": "r²SCAN", "starting_structure": "a calculated one from the Materials Project"}, "ground_state": {"method": "r²SCAN", "program": "dft", "energy_above_hull_meV_per_atom": 16, "magnetic_order": "antiferromagnetic"}, "notes_on_the_results": {"notes": ["The conductivity isn't settled, since in 1 of the first 2 pairs of displaced supercells the electrons settled with other magnetic moments than the crystal's at rest. The supercells have other k-points and another smearing than the ground state, which can change a metal's moments too."]}, "run_times": {"this_calculation": ["Drawing of randomly displaced supercells: 2 s on 4 vCPUs (AMD EPYC).", "r²SCAN single point, 4 runs (spin-polarised): from 78 s (42 atoms, 36 k-points) to 4.3 min (70 atoms, 3×3×3 k-mesh) on 16 vCPUs (AMD EPYC), summing to 9.8 min.", "Together these used 2.6 vCPU-hours."]}}